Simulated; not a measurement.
{"material": "amorphous SiO₂/largely crystalline HfO₂ with an oxide layer of 50% V and 50% W", "family": "dipole layers between amorphous silica and largely crystalline hafnia", "design": {"dopant": "V", "codopant": "W", "share": 50}, "added_cations_1e14_per_cm2": {"V": 3.63, "W": 3.63}, "method": "Learned potentials made this structure. NEP89 quenched the two films, and PET-MAD relaxed them, and then, with every mass set to 25 u, melted the middle of the stack at 5000 K, held it at 3200 K for 4.5 ps, cooled it to 1400 K in 9 ps and then to 100 K, and relaxed it. r²SCAN at 500 eV (PAW, Γ point, dipole correction) then relaxed it for up to 12 steps, towards 0.12 eV/Å. Atoms tagged 0 stayed where the potentials put them, and those tagged 2 moved as one body. The undoped stacks' and crystalline oxides' values were calculated beforehand in the DFT code, with the same PAW files. A threshold shift is the vacuum step of a blank, which is the same stack with a layer of HfO₂, less this stack's. Each film's order is measured by the strongest Bragg peak of its outermost 12 cations, which is 1 in a perfect crystal. With only that many atoms, even a glass has a sizeable peak by chance. They are mostly atoms that are held during the melt, so either film can be less ordered nearer the layer. A cell counts only if a chain of bonds to oxygen joins the silica to the hafnia. By our own rule, a bond is within 1.25 times the sum of two covalent radii, or 3.1 Å for Ag, Cd, Hg, Tl, Pb, Bi and Po. This test wasn't applied to the blank's cells, or to those of the check against measurements.", "check_against_measurements": "This method missed its check: for six elements, differences between mean shifts were 0.32 V off, where 0.25 was allowed and predicting no change gives 0.44. That supports a large change's direction, and not its size. The other quantities are unchecked. No measured shift was compared for V. No measured shift was compared for W.", "limits": "There is no silicon channel, gate metal or fixed charge, and the layer was put at the interface by hand. The potentials have no explicit long-range electrostatics. PET-MAD's energies favour large dipoles more than r²SCAN's do, so it probably exaggerates differences between layers. The slab's free faces can set its gap. The melt's height is fixed by an assumed volume for each oxide, which the added thickness mostly repeats.", "zero_of_the_shifts": "The blank only adds HfO₂ to HfO₂, which should shift nothing, yet its vacuum step lies 0.26 ± 0.05 V from that of the stack with no layer, for an unknown cause. So the zero of these shifts is unsure by about that much, and those from the blank were mostly more negative than the measured ones. This layer's mean shift is negative from the blank and positive from the stack with no layer, so the calculation doesn't show which way it moves a threshold.", "threshold_shift_of_all_cells_V": {"mean": -0.227, "standard_error": 0.069, "cells": 107, "mean_from_the_stack_with_no_layer": 0.031}, "r2SCAN": {"vacuum_step_hafnia_less_silica_eV": -0.581, "slab_gap_eV": 2.039, "highest_filled_state_shares": {"O": 0.95, "Si": 0.0, "Hf": 0.05, "V": 0.0, "W": 0.0}, "lowest_empty_state_shares": {"O": 0.3, "Si": 0.01, "Hf": 0.02, "V": 0.58, "W": 0.1}, "threshold_shift_V": -1.346, "largest_force_left_eV_per_angstrom": 0.108, "dopants": {"V": {"effective_coordination_number": 3.67, "oxygen_bond_angstrom": 1.704, "share_of_its_oxygens_on_Si": 0.31, "share_of_its_oxygens_on_Hf": 0.38}, "W": {"effective_coordination_number": 4.74, "oxygen_bond_angstrom": 1.846, "share_of_its_oxygens_on_Si": 0.05, "share_of_its_oxygens_on_Hf": 0.7}}, "strongest_Bragg_peak_of_the_outermost": {"Hf": 1.0, "Si": 0.71}, "fewest_bonds_to_cut_to_part_the_films": 5, "Si_O_Si_bridges": 45, "oxygens_on_one_Si": 6, "O_O_bonds": 0}, "structure_from_the_learned_potentials": {"cell_angstrom": [10.5, 10.5, 30.0], "elements": "O O O O Si O O Si Si Si O O Si O O O O Si Si O O O O O Si Si O Si O O O O O Si Si Si O Si Si Si Si O O O O O O Si O O O O O O O O O O Si Si Si O O Si O O Si O O O Si O O O O O Hf O O Hf O O O O Hf O O O O O O O Hf O Hf O Hf O O Hf O O Hf Hf Hf Hf O Hf Hf O O Hf O O Hf O O O O O O Hf Hf O Hf O O O O O Hf Hf Hf O O Hf O Hf O O Hf O O O O V O O O O O O O O V W V O O W O O O O W O O V O O O W O O", "tags": "101101000001100010010001011001010111111110001101100101011110111010010001211112222122122111112211122211121112211212122121211121121212222212211222111111111111111111111111111111", "positions_angstrom": [[1.95, 5.857, 10.673], [8.428, 9.501, 7.255], [1.146, 2.517, 9.496], [2.026, 7.262, 12.912], [6.46, 1.243, 5.778], [9.37, 6.011, 12.261], [7.334, 5.438, 5.496], [0.918, 10.482, 6.293], [5.293, 10.36, 8.023], [8.407, 6.592, 5.954], [3.147, 2.494, 5.862], [0.311, 6.108, 15.04], [7.536, 9.323, 10.77], [2.041, 4.934, 5.832], [6.105, 4.55, 7.745], [6.341, 0.931, 7.371], [5.249, 0.031, 9.604], [0.314, 2.493, 8.105], [7.405, 8.448, 7.95], [2.278, 10.04, 10.035], [0.814, 1.424, 7.015], [8.409, 8.034, 5.123], [5.873, 8.886, 7.562], [5.2, 5.133, 10.048], [0.693, 5.272, 6.7], [5.128, 1.46, 10.365], [6.471, 1.998, 11.022], [3.574, 0.929, 5.907], [9.287, 2.164, 8.498], [4.775, 2.61, 9.31], [3.861, 0.274, 7.382], [3.97, 1.162, 11.434], [2.281, 0.068, 5.395], [1.021, 9.43, 9.138], [2.522, 5.846, 12.225], [9.538, 4.822, 11.202], [6.139, 8.511, 16.331], [0.863, 6.358, 9.528], [9.17, 1.004, 9.654], [8.228, 7.131, 12.451], [2.587, 0.34, 11.438], [7.872, 6.982, 7.446], [10.147, 10.115, 5.344], [5.003, 0.852, 5.109], [8.626, 8.475, 11.64], [0.748, 7.959, 9.726], [0.218, 3.897, 7.364], [7.078, 3.092, 12.038], [1.494, 1.447, 11.835], [9.927, 5.966, 5.928], [1.153, 6.205, 7.927], [6.75, 6.59, 11.95], [7.592, 0.254, 5.118], [5.924, 4.166, 12.426], [3.555, 4.084, 7.872], [7.869, 0.144, 9.88], [2.348, 2.125, 18.187], [8.163, 3.98, 11.199], [0.527, 2.4, 11.019], [6.264, 4.364, 6.114], [5.536, 5.514, 11.614], [10.317, 10.406, 9.476], [9.967, 5.548, 9.805], [4.898, 4.13, 8.786], [9.553, 1.725, 11.043], [6.743, 2.852, 5.664], [3.355, 4.049, 6.247], [0.282, 3.869, 11.59], [0.94, 9.397, 7.497], [4.732, 4.597, 5.558], [8.635, 9.6, 5.646], [7.261, 8.285, 9.558], [4.449, 9.686, 23.076], [4.794, 2.003, 20.282], [7.27, 2.959, 18.81], [8.933, 4.659, 21.063], [2.505, 6.117, 20.587], [7.218, 0.94, 24.836], [1.92, 9.684, 22.87], [0.678, 2.686, 24.458], [7.218, 7.942, 24.847], [9.023, 8.41, 18.86], [7.218, 4.435, 24.842], [4.775, 4.44, 24.884], [6.552, 2.551, 20.787], [4.775, 7.934, 24.887], [4.454, 2.688, 23.071], [8.321, 7.865, 21.298], [7.277, 6.122, 18.675], [6.544, 9.088, 19.223], [3.307, 4.438, 21.265], [10.231, 10.182, 20.155], [5.923, 2.687, 24.465], [9.697, 9.686, 23.079], [7.937, 4.656, 17.382], [9.978, 3.736, 14.184], [10.346, 9.618, 17.956], [4.776, 0.939, 24.887], [7.169, 6.195, 22.887], [5.922, 9.686, 24.468], [0.511, 6.242, 20.581], [3.001, 8.225, 21.131], [4.994, 10.119, 16.156], [0.673, 6.187, 24.461], [2.922, 2.809, 20.013], [8.218, 9.626, 20.375], [7.908, 0.982, 21.129], [3.335, 7.936, 23.356], [5.918, 6.187, 24.468], [8.235, 2.761, 16.484], [4.229, 4.043, 18.589], [8.582, 7.938, 23.369], [0.411, 8.784, 14.334], [7.168, 9.688, 22.883], [7.142, 6.145, 20.768], [4.452, 6.188, 23.068], [10.03, 4.44, 24.889], [1.827, 4.704, 19.256], [1.971, 7.94, 24.834], [8.062, 10.228, 14.181], [9.698, 6.19, 23.075], [2.646, 7.852, 17.282], [1.554, 9.802, 20.783], [2.609, 0.888, 20.915], [3.338, 4.438, 23.353], [0.543, 0.713, 16.773], [5.46, 0.255, 14.305], [1.925, 2.689, 22.87], [5.463, 7.144, 20.715], [1.972, 4.433, 24.827], [7.525, 7.937, 17.582], [3.34, 0.937, 23.353], [8.586, 4.439, 23.368], [10.031, 0.938, 24.887], [9.701, 2.69, 23.075], [0.677, 9.684, 24.46], [0.639, 2.963, 20.494], [8.588, 0.938, 23.365], [1.971, 0.934, 24.824], [3.73, 3.221, 15.978], [4.59, 8.513, 19.716], [1.922, 6.193, 22.874], [10.029, 7.935, 24.891], [7.174, 2.692, 22.881], [2.086, 4.72, 13.286], [2.044, 8.662, 13.863], [4.132, 6.056, 12.188], [3.463, 6.978, 18.958], [6.129, 0.971, 17.081], [3.041, 8.562, 15.266], [9.68, 4.446, 18.384], [1.598, 2.165, 14.515], [4.076, 9.191, 17.815], [2.6, 9.856, 12.745], [1.012, 3.833, 14.546], [4.31, 4.559, 16.922], [6.9, 0.415, 13.382], [6.064, 4.774, 16.523], [0.673, 7.976, 16.827], [10.482, 4.525, 19.986], [6.536, 9.883, 11.921], [8.625, 0.505, 18.237], [6.252, 4.442, 20.989], [7.464, 2.155, 13.29], [9.791, 7.473, 15.357], [3.338, 6.041, 16.521], [8.577, 6.383, 16.467], [7.59, 1.694, 17.614], [8.972, 8.906, 16.424], [3.199, 0.651, 16.07], [8.459, 7.468, 14.037], [1.892, 1.855, 16.426], [1.679, 9.11, 18.836], [1.164, 3.683, 16.335]]}, "structure_after_r2SCAN": {"cell_angstrom": [10.5, 10.5, 30.0], "elements": "O O O O Si O O Si Si Si O O Si O O O O Si Si O O O O O Si Si O Si O O O O O Si Si Si O Si Si Si Si O O O O O O Si O O O O O O O O O O Si Si Si O O Si O O Si O O O Si O O O O O Hf O O Hf O O O O Hf O O O O O O O Hf O Hf O Hf O O Hf O O Hf Hf Hf Hf O Hf Hf O O Hf O O Hf O O O O O O Hf Hf O Hf O O O O O Hf Hf Hf O O Hf O Hf O O Hf O O O O V O O O O O O O O V W V O O W O O O O W O O V O O O W O O", "tags": "101101000001100010010001011001010111111110001101100101011110111010010001211112222122122111112211122211121112211212122121211121121212222212211222111111111111111111111111111111", "positions_angstrom": [[1.892, 5.879, 10.658], [8.428, 9.501, 7.255], [1.113, 2.56, 9.513], [1.891, 7.388, 12.838], [6.46, 1.243, 5.778], [9.255, 6.085, 12.219], [7.334, 5.438, 5.496], [0.918, 10.482, 6.293], [5.293, 10.36, 8.023], [8.407, 6.592, 5.954], [3.147, 2.494, 5.862], [0.151, 6.352, 15.066], [7.469, 9.38, 10.769], [2.041, 4.934, 5.832], [6.105, 4.55, 7.745], [6.341, 0.931, 7.371], [5.229, 0.041, 9.603], [0.314, 2.493, 8.105], [7.405, 8.448, 7.95], [2.196, 10.096, 10.036], [0.814, 1.424, 7.015], [8.409, 8.034, 5.123], [5.873, 8.886, 7.562], [5.129, 5.162, 10.037], [0.693, 5.272, 6.7], [5.108, 1.459, 10.384], [6.381, 1.966, 11.208], [3.574, 0.929, 5.907], [9.287, 2.164, 8.498], [4.876, 2.614, 9.304], [3.861, 0.274, 7.382], [3.883, 1.224, 11.379], [2.281, 0.068, 5.395], [0.969, 9.444, 9.138], [2.432, 5.965, 12.215], [9.44, 4.881, 11.181], [5.936, 8.83, 16.281], [0.814, 6.376, 9.516], [9.134, 1.017, 9.655], [8.133, 7.221, 12.426], [2.501, 0.416, 11.424], [7.872, 6.982, 7.446], [10.147, 10.115, 5.344], [5.003, 0.852, 5.109], [8.585, 8.56, 11.63], [0.697, 7.973, 9.711], [0.218, 3.897, 7.364], [7.011, 3.185, 12.087], [1.438, 1.537, 11.854], [9.927, 5.966, 5.928], [1.153, 6.205, 7.927], [6.656, 6.686, 11.913], [7.592, 0.254, 5.118], [5.848, 4.26, 12.425], [3.555, 4.084, 7.872], [7.797, 0.214, 9.888], [2.167, 2.398, 18.159], [8.072, 4.018, 11.159], [0.461, 2.467, 11.029], [6.264, 4.364, 6.114], [5.45, 5.596, 11.597], [10.234, 10.382, 9.46], [9.909, 5.576, 9.78], [4.898, 4.13, 8.786], [9.513, 1.744, 11.039], [6.743, 2.852, 5.664], [3.355, 4.049, 6.247], [0.177, 3.927, 11.602], [0.94, 9.397, 7.497], [4.732, 4.597, 5.558], [8.635, 9.6, 5.646], [7.261, 8.324, 9.554], [4.156, 10.065, 23.056], [4.537, 2.375, 20.28], [7.002, 3.29, 18.78], [8.657, 4.974, 21.035], [2.204, 6.468, 20.58], [6.925, 1.319, 24.815], [1.627, 10.063, 22.85], [0.385, 3.065, 24.438], [6.924, 8.321, 24.827], [8.763, 8.745, 18.839], [6.924, 4.814, 24.822], [4.481, 4.819, 24.864], [6.292, 2.936, 20.778], [4.481, 8.313, 24.867], [4.16, 3.067, 23.051], [8.043, 8.242, 21.272], [7.003, 6.45, 18.646], [6.283, 9.433, 19.182], [3.026, 4.8, 21.241], [9.98, 10.518, 20.109], [5.63, 3.066, 24.444], [9.403, 10.065, 23.058], [7.666, 4.973, 17.373], [9.776, 4.04, 14.173], [10.115, 9.914, 17.936], [4.483, 1.318, 24.867], [6.876, 6.574, 22.866], [5.628, 10.065, 24.448], [0.21, 6.569, 20.541], [2.729, 8.578, 21.116], [4.805, 10.434, 16.107], [0.379, 6.566, 24.44], [2.667, 3.161, 19.988], [7.954, 9.992, 20.338], [7.634, 1.349, 21.082], [3.042, 8.315, 23.335], [5.624, 6.566, 24.448], [7.996, 3.086, 16.471], [3.968, 4.369, 18.547], [8.289, 8.317, 23.349], [0.219, 8.97, 14.243], [6.874, 10.067, 22.862], [6.875, 6.526, 20.746], [4.159, 6.568, 23.048], [9.737, 4.819, 24.869], [1.551, 5.037, 19.239], [1.678, 8.319, 24.814], [7.942, 10.351, 14.09], [9.405, 6.569, 23.054], [2.421, 8.132, 17.267], [1.297, 10.16, 20.761], [2.352, 1.245, 20.893], [3.045, 4.817, 23.332], [0.308, 1.001, 16.772], [5.37, 0.463, 14.245], [1.631, 3.068, 22.85], [5.198, 7.517, 20.698], [1.678, 4.812, 24.807], [7.291, 8.258, 17.556], [3.046, 1.316, 23.333], [8.292, 4.818, 23.347], [9.738, 1.317, 24.867], [9.407, 3.069, 23.055], [0.383, 10.063, 24.439], [0.354, 3.268, 20.44], [8.295, 1.317, 23.344], [1.678, 1.314, 24.803], [3.483, 3.48, 15.949], [4.315, 8.854, 19.687], [1.628, 6.572, 22.854], [9.736, 8.314, 24.871], [6.88, 3.071, 22.86], [1.957, 4.886, 13.302], [1.852, 8.786, 13.812], [4.046, 6.141, 12.169], [3.206, 7.295, 18.956], [5.88, 1.308, 17.051], [2.804, 8.737, 15.222], [9.422, 4.778, 18.341], [1.351, 2.405, 14.511], [3.859, 9.46, 17.736], [2.526, 9.951, 12.733], [0.812, 4.083, 14.548], [4.071, 4.84, 16.87], [6.8, 0.57, 13.297], [5.822, 5.077, 16.465], [0.448, 8.259, 16.814], [10.206, 4.841, 19.956], [6.441, 9.9, 11.904], [8.366, 0.816, 18.206], [5.99, 4.824, 20.954], [7.45, 2.31, 13.36], [9.601, 7.702, 15.37], [3.092, 6.32, 16.502], [8.364, 6.668, 16.462], [7.347, 2.024, 17.594], [8.766, 9.181, 16.375], [2.97, 0.885, 16.001], [8.315, 7.585, 14.006], [1.688, 2.101, 16.412], [1.455, 9.438, 18.813], [0.952, 3.931, 16.327]]}, "notes_on_the_results": {"note": "This is one small cell. Its step scatters from cell to cell by 0.6 to 1.2 V, depending on the layer, so only the mean of many is a prediction. A state's shares are as the DFT code divides it among the atoms, and another division would give other shares. In 26 of the 107 cells in the mean, cutting 3 bonds or fewer would part the two films. The other 81 have a mean shift of −0.27 ± 0.08 V."}, "run_times": ["melt and quench of 2 cells with the learned potential PET-MAD, 64 runs (174 atoms): 2,150 to 5,982 s each on 4 vCPUs (AMD EPYC, Intel Xeon).", "r²SCAN relaxation, 128 runs (174 atoms): 134 to 1,128 s each on 16 vCPUs (AMD EPYC, Intel Xeon).", "HSE06 single point (174 atoms): 727 s on 16 vCPUs (AMD EPYC)."]}